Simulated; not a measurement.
{"material": "amorphous SiO₂/largely crystalline HfO₂ with an oxide layer of 75% Ta and 25% Ga", "family": "dipole layers between amorphous silica and largely crystalline hafnia", "design": {"dopant": "Ga", "codopant": "Ta", "share": 75}, "added_cations_1e14_per_cm2": {"Ga": 1.81, "Ta": 5.44}, "method": "Learned potentials made this structure. NEP89 quenched the two films, and PET-MAD relaxed them, and then, with every mass set to 25 u, melted the middle of the stack at 5000 K, held it at 3200 K for 4.5 ps, cooled it to 1400 K in 9 ps and then to 100 K, and relaxed it. r²SCAN at 500 eV (PAW, Γ point, dipole correction) then relaxed it for up to 12 steps, towards 0.12 eV/Å. Atoms tagged 0 stayed where the potentials put them, and those tagged 2 moved as one body. The undoped stacks' and crystalline oxides' values were calculated beforehand in the DFT code, with the same PAW files. A threshold shift is the vacuum step of a blank, which is the same stack with a layer of HfO₂, less this stack's.", "check_against_measurements": "This method missed its check: for six elements, differences between mean shifts were 0.32 V off, where 0.25 was allowed and predicting no change gives 0.44. That supports a large change's direction, and not its size. The other quantities are unchecked. No measured shift was compared for Ga.", "limits": "There is no silicon channel, gate metal or fixed charge, and the layer was put at the interface by hand. The potentials have no explicit long-range electrostatics. PET-MAD's energies favour large dipoles more than r²SCAN's do, so it probably exaggerates differences between layers. The slab's free faces can set its gap. The melt's height is fixed by an assumed volume for each oxide, which the added thickness mostly repeats.", "note": "This is one small glass. Its step scatters from glass to glass by 0.6 to 1.2 V, depending on the layer, so only the mean of many is a prediction. A state's shares are as the DFT code divides it among the atoms, and another division would give other shares.", "zero_of_the_shifts": "The blank only adds HfO₂ to HfO₂, which should shift nothing, yet its vacuum step lies 0.26 ± 0.05 V from that of the stack with no layer, for an unknown cause. So the zero of these shifts is unsure by about that much, and those from the blank were mostly more negative than the measured ones. This layer's mean shift is negative from the blank and positive from the stack with no layer, so the calculation doesn't show which way it moves a threshold.", "threshold_shift_of_all_cells_V": {"mean": -0.124, "standard_error": 0.075, "cells": 127, "mean_from_the_stack_with_no_layer": 0.145}, "r2SCAN": {"vacuum_step_hafnia_less_silica_eV": -0.835, "slab_gap_eV": 3.589, "highest_filled_state_shares": {"Si": 0.0, "O": 0.94, "Hf": 0.06, "Ta": 0.0, "Ga": 0.0}, "lowest_empty_state_shares": {"Si": 0.01, "O": 0.33, "Hf": 0.11, "Ta": 0.55, "Ga": 0.01}, "threshold_shift_V": -1.031, "largest_force_left_eV_per_angstrom": 0.455, "dopants": {"Ga": {"effective_coordination_number": 4.46, "oxygen_bond_angstrom": 1.922, "share_of_its_oxygens_on_Si": 0.25, "share_of_its_oxygens_on_Hf": 0.88}, "Ta": {"effective_coordination_number": 4.77, "oxygen_bond_angstrom": 1.924, "share_of_its_oxygens_on_Si": 0.33, "share_of_its_oxygens_on_Hf": 0.52}}, "Si_O_Si_bridges": 41, "oxygens_on_one_Si": 14, "O_O_bonds": 0}, "structure_from_the_learned_potentials": {"cell_angstrom": [10.5, 10.5, 30.0], "elements": "Si O O O O Si O Si O O O O O O O O Si O O O O Si Si O Si Si Si Si O O O O O O O O O Si O O O Si Si O O O Si O Si Si Si Si O O Si O O O O O O O Si Si O O Si Si O Si O O O O O O O Hf O O O O O O Hf Hf Hf Hf Hf Hf Hf O O Hf Hf Hf Hf Hf Hf Hf Hf Hf Hf O O O O O Hf O O O Hf O O Hf O O O O O O O O O O O O O Hf O O Hf O O O O O Hf O O O O O O O O Ta O Ta O Ta O Ta O Ga O O Ga O Ta Ta O O O O O O O O", "tags": "00000110011001011111111110001000100000011011111001110100100101001111111022111212111212111222212111111221221221112122111222122212221122221112211211111111111111111111111111", "positions_angstrom": [[9.438, 1.567, 7.602], [3.667, 6.087, 7.761], [10.252, 8.343, 5.981], [7.912, 2.169, 7.754], [0.241, 3.894, 8.883], [9.064, 0.299, 12.199], [0.879, 6.179, 13.796], [0.986, 3.529, 7.509], [6.335, 0.138, 7.516], [4.399, 5.635, 11.61], [7.904, 7.939, 10.751], [3.45, 8.221, 9.284], [4.907, 9.695, 5.624], [1.586, 2.43, 10.706], [9.073, 8.654, 8.48], [0.524, 4.917, 11.124], [7.612, 4.26, 11.977], [7.165, 3.277, 15.598], [0.034, 7.996, 10.72], [9.764, 3.024, 15.219], [9.079, 1.203, 13.534], [5.612, 6.542, 11.174], [4.551, 5.683, 17.6], [6.902, 5.784, 11.851], [9.921, 4.837, 9.922], [6.342, 1.71, 7.871], [2.511, 9.424, 8.694], [1.383, 8.343, 6.185], [7.87, 0.748, 11.191], [2.467, 2.821, 7.632], [5.47, 8.047, 7.565], [5.261, 2.635, 7.055], [6.592, 2.987, 11.794], [9.355, 0.16, 6.821], [1.267, 4.969, 6.835], [10.402, 2.577, 6.746], [9.43, 6.233, 9.221], [3.481, 10.419, 6.036], [10.253, 1.352, 8.996], [1.866, 10.411, 9.789], [5.583, 6.561, 9.585], [2.72, 5.62, 6.515], [3.13, 5.828, 12.554], [8.642, 4.158, 10.709], [6.03, 1.814, 9.484], [5.285, 0.481, 11.631], [1.285, 3.626, 11.789], [7.583, 8.795, 6.236], [6.082, 9.27, 6.701], [6.44, 1.524, 11.025], [5.317, 9.658, 12.597], [9.215, 7.742, 9.799], [2.229, 6.995, 5.751], [10.471, 0.524, 11.445], [9.071, 9.065, 6.892], [2.196, 9.582, 5.466], [0.405, 2.946, 12.93], [1.453, 8.596, 7.791], [3.56, 4.339, 5.848], [5.566, 8.05, 11.888], [3.37, 10.364, 7.676], [6.789, 9.659, 13.251], [4.518, 7.212, 8.573], [3.714, 2.834, 6.535], [3.077, 5.789, 16.898], [5.552, 6.483, 16.581], [10.36, 2.007, 14.106], [8.512, 4.056, 15.068], [0.995, 1.044, 14.768], [0.808, 1.077, 10.196], [2.544, 4.303, 12.54], [3.457, 1.497, 5.605], [0.303, 9.775, 22.508], [3.807, 2.001, 22.716], [8.947, 8.423, 20.818], [3.535, 4.319, 19.848], [5.649, 9.052, 15.986], [7.306, 0.528, 24.096], [4.514, 0.996, 20.047], [7.301, 9.774, 22.509], [5.355, 8.441, 20.812], [6.384, 5.973, 20.243], [5.185, 4.215, 17.802], [5.553, 6.935, 24.527], [7.172, 7.795, 19.975], [3.805, 0.527, 24.095], [7.563, 4.261, 20.381], [4.572, 2.809, 19.23], [2.064, 7.731, 17.701], [2.054, 8.366, 22.992], [9.054, 3.119, 23.012], [9.052, 4.493, 24.481], [2.055, 1.678, 24.532], [9.993, 10.145, 17.31], [5.554, 8.365, 22.992], [0.261, 2.09, 19.56], [4.007, 5.936, 20.731], [1.908, 5.516, 15.296], [7.307, 7.87, 16.513], [3.56, 9.893, 20.364], [0.228, 9.491, 20.394], [7.303, 5.785, 24.106], [3.803, 5.786, 24.106], [3.535, 9.302, 18.358], [9.053, 6.934, 24.527], [5.552, 9.74, 24.459], [1.976, 3.568, 15.516], [2.052, 4.493, 24.481], [5.555, 3.117, 23.013], [0.948, 6.352, 18.89], [5.573, 1.211, 17.584], [1.588, 0.548, 20.14], [0.303, 5.784, 24.105], [9.166, 9.248, 12.687], [3.802, 4.525, 22.527], [0.305, 0.528, 24.095], [5.82, 3.294, 20.82], [0.432, 8.75, 18.521], [1.217, 9.07, 13.505], [0.303, 4.526, 22.525], [5.554, 4.493, 24.48], [7.304, 4.527, 22.526], [2.019, 8.601, 20.865], [0.304, 2.003, 22.716], [9.057, 9.738, 24.46], [2.053, 6.934, 24.525], [0.007, 3.982, 18.458], [3.804, 7.249, 22.71], [0.303, 7.248, 22.708], [9.054, 8.364, 22.992], [2.131, 6.092, 21.192], [9.215, 3.055, 20.835], [2.056, 3.117, 23.012], [9.055, 1.677, 24.534], [7.304, 7.248, 22.709], [7.306, 2.003, 22.718], [6.724, 7.293, 14.396], [0.573, 1.455, 17.481], [0.669, 5.012, 20.501], [5.557, 1.678, 24.534], [2.055, 9.74, 24.46], [4.075, 6.705, 18.83], [9.195, 5.577, 19.932], [3.799, 9.774, 22.507], [3.644, 6.104, 14.113], [3.113, 8.092, 15.676], [8.88, 8.935, 16.196], [9.834, 5.721, 17.903], [9.617, 0.356, 19.314], [0.491, 7.6, 12.563], [3.319, 0.689, 15.698], [2.098, 1.964, 16.45], [1.478, 3.184, 20.732], [7.682, 7.941, 12.735], [6.643, 8.869, 18.321], [4.855, 7.469, 15.081], [2.992, 2.387, 17.958], [8.27, 6.928, 18.106], [5.162, 9.836, 17.582], [8.24, 4.306, 13.474], [2.407, 9.701, 14.846], [7.117, 2.208, 17.153], [2.252, 7.027, 11.924], [4.014, 9.491, 13.536], [9.197, 6.872, 12.966], [7.59, 3.23, 18.606], [8.398, 0.978, 16.919], [0.635, 6.539, 16.546], [8.864, 5.212, 16.166], [1.263, 9.425, 16.367]]}, "structure_after_r2SCAN": {"cell_angstrom": [10.5, 10.5, 30.0], "elements": "Si O O O O Si O Si O O O O O O O O Si O O O O Si Si O Si Si Si Si O O O O O O O O O Si O O O Si Si O O O Si O Si Si Si Si O O Si O O O O O O O Si Si O O Si Si O Si O O O O O O O Hf O O O O O O Hf Hf Hf Hf Hf Hf Hf O O Hf Hf Hf Hf Hf Hf Hf Hf Hf Hf O O O O O Hf O O O Hf O O Hf O O O O O O O O O O O O O Hf O O Hf O O O O O Hf O O O O O O O O Ta O Ta O Ta O Ta O Ga O O Ga O Ta Ta O O O O O O O O", "tags": "00000110011001011111111110001000100000011011111001110100100101001111111022111212111212111222212111111221221221112122111222122212221122221112211211111111111111111111111111", "positions_angstrom": [[9.438, 1.567, 7.602], [3.667, 6.087, 7.761], [10.252, 8.343, 5.981], [7.912, 2.169, 7.754], [0.241, 3.894, 8.883], [9.027, 0.26, 12.217], [0.993, 6.333, 13.861], [0.986, 3.529, 7.509], [6.335, 0.138, 7.516], [4.364, 5.536, 11.486], [7.942, 7.908, 10.732], [3.45, 8.221, 9.284], [4.907, 9.695, 5.624], [1.536, 2.415, 10.754], [9.073, 8.654, 8.48], [0.467, 4.901, 11.144], [7.567, 4.155, 11.883], [7.078, 3.203, 15.538], [0.083, 8.02, 10.672], [9.62, 3.2, 15.216], [8.919, 1.27, 13.475], [5.609, 6.439, 11.103], [4.648, 5.336, 17.501], [6.892, 5.671, 11.718], [9.897, 4.821, 9.91], [6.342, 1.71, 7.871], [2.511, 9.424, 8.694], [1.383, 8.343, 6.185], [7.849, 0.626, 11.143], [2.467, 2.821, 7.632], [5.47, 8.047, 7.565], [5.261, 2.635, 7.055], [6.567, 2.87, 11.746], [9.355, 0.16, 6.821], [1.267, 4.969, 6.835], [10.402, 2.577, 6.746], [9.43, 6.233, 9.221], [3.481, 10.419, 6.036], [10.253, 1.352, 8.996], [1.857, 10.412, 9.786], [5.594, 6.51, 9.521], [2.72, 5.62, 6.515], [3.142, 5.779, 12.483], [8.623, 4.069, 10.635], [6.004, 1.757, 9.472], [5.284, 0.346, 11.598], [1.197, 3.601, 11.83], [7.583, 8.795, 6.236], [6.082, 9.27, 6.701], [6.424, 1.405, 10.994], [5.37, 9.495, 12.524], [9.254, 7.742, 9.787], [2.229, 6.995, 5.751], [10.428, 0.5, 11.452], [9.071, 9.065, 6.892], [2.196, 9.582, 5.466], [0.311, 2.95, 12.973], [1.453, 8.596, 7.791], [3.56, 4.339, 5.848], [5.603, 7.939, 11.79], [3.37, 10.364, 7.676], [6.832, 9.537, 13.189], [4.518, 7.212, 8.573], [3.714, 2.834, 6.535], [3.171, 5.447, 16.803], [5.625, 6.159, 16.481], [10.154, 2.078, 14.163], [8.311, 4.147, 14.999], [0.644, 1.065, 14.899], [0.778, 1.057, 10.218], [2.455, 4.298, 12.593], [3.457, 1.497, 5.605], [0.453, 9.348, 22.415], [3.957, 1.574, 22.623], [9.121, 8.039, 20.736], [3.556, 3.862, 19.677], [5.831, 8.703, 15.897], [7.456, 0.102, 24.004], [4.593, 0.579, 19.919], [7.452, 9.348, 22.417], [5.541, 8.107, 20.716], [6.474, 5.611, 20.186], [5.312, 3.894, 17.747], [5.704, 6.509, 24.435], [7.386, 7.396, 19.887], [3.955, 0.1, 24.002], [7.67, 3.884, 20.293], [4.651, 2.379, 19.073], [2.29, 7.417, 17.711], [2.204, 7.939, 22.9], [9.205, 2.692, 22.919], [9.203, 4.066, 24.389], [2.206, 1.252, 24.439], [10.089, 9.914, 17.175], [5.705, 7.939, 22.899], [0.29, 1.685, 19.53], [4.169, 5.37, 20.638], [2.005, 5.315, 15.191], [7.508, 7.39, 16.422], [3.888, 9.355, 20.303], [0.378, 9.12, 20.259], [7.454, 5.358, 24.014], [3.954, 5.359, 24.013], [3.727, 8.927, 18.235], [9.204, 6.508, 24.435], [5.703, 9.313, 24.366], [1.963, 3.376, 15.433], [2.202, 4.066, 24.388], [5.705, 2.69, 22.92], [1.055, 6.111, 18.921], [5.738, 0.878, 17.465], [1.537, 0.247, 20.132], [0.454, 5.358, 24.012], [9.206, 9.209, 12.732], [3.952, 4.098, 22.434], [0.455, 0.102, 24.003], [5.883, 2.957, 20.708], [0.642, 8.478, 18.352], [1.328, 9.125, 13.392], [0.453, 4.1, 22.433], [5.704, 4.067, 24.388], [7.455, 4.1, 22.433], [2.215, 8.245, 20.713], [0.455, 1.577, 22.624], [9.207, 9.311, 24.368], [2.203, 6.508, 24.433], [0.05, 3.758, 18.356], [3.954, 6.822, 22.618], [0.453, 6.822, 22.616], [9.205, 7.937, 22.9], [2.314, 5.686, 21.136], [9.28, 2.654, 20.77], [2.206, 2.691, 22.919], [9.205, 1.251, 24.441], [7.454, 6.821, 22.617], [7.456, 1.576, 22.625], [6.796, 7.045, 14.236], [0.656, 1.234, 17.516], [0.81, 4.65, 20.46], [5.707, 1.251, 24.442], [2.205, 9.313, 24.368], [4.148, 6.321, 18.767], [9.313, 5.237, 19.981], [3.95, 9.347, 22.415], [3.746, 5.987, 14.011], [3.218, 7.79, 15.707], [8.965, 8.616, 16.169], [10.02, 5.502, 17.926], [9.648, -0.062, 19.171], [0.547, 7.626, 12.526], [3.269, 0.546, 15.335], [2.062, 1.727, 16.284], [1.552, 2.815, 20.625], [7.744, 7.839, 12.691], [6.787, 8.47, 18.258], [4.979, 7.217, 15.016], [3.155, 2.031, 17.71], [8.417, 6.623, 18.166], [5.392, 9.487, 17.497], [8.129, 4.27, 13.385], [2.562, 9.377, 14.788], [7.217, 1.965, 16.976], [2.279, 6.988, 11.854], [4.13, 9.193, 13.499], [9.292, 6.801, 12.857], [7.703, 2.871, 18.499], [8.546, 0.802, 16.66], [0.737, 6.209, 16.526], [8.551, 5.441, 15.956], [1.352, 9.323, 16.217]]}, "run_times": ["melt and quench of 2 cells with the learned potential PET-MAD, 64 runs (170 atoms): 2,412 to 5,219 s each on 4 vCPUs (AMD EPYC, Intel Xeon).", "r²SCAN relaxation, 128 runs (170 atoms): 120 to 754 s each on 16 vCPUs (AMD EPYC, Intel Xeon).", "HSE06 single point, 4 runs (170 atoms): 473 to 785 s each on 16 vCPUs (AMD EPYC, Intel Xeon)."]}